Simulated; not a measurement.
{"formula": "Ba2MgNbO6", "space_group": "Fm-3m", "property": "band gap", "method": {"name": "HSE06, without phonons or spin–orbit coupling", "program": "dft", "known_error": "In our tests HSE06 and r²SCAN disagreed on which magnets are half-metals, as on Co₂MnSi and Co₂FeSi, and we have no test of one spin's gap against measurement."}, "notes": ["HSE06 exaggerates a metal's splitting of the spins, and can make a half-metal of one that really has no such gap, or no moments.", "The calculation keeps the crystal's symmetry, so it could miss a gap that needs orbitals or charges to order, or atoms to pair.", "The remaining notes are on the crystal's structure and ground state.", "r²SCAN can give a metal moments that are too large, or that the real one lacks, and can choose the wrong order."], "caution": "The crystal's structure or ground state is in some doubt; see the notes after the results.", "structure": {"cell": {"a": 8.198}, "sites": [["Ba", "8c", 0.25, 0.25, 0.25], ["Mg", "4a", 0, 0, 0], ["Nb", "4b", 0.5, 0.5, 0.5], ["O", "24e", 0.257, 0, 0]], "relaxed_in": "r²SCAN", "starting_structure": "a calculated one from the Alexandria database"}, "values": {"band_gap_eV": 0.0, "gap_of_one_spin_eV": 5.48, "sizes_of_the_largest_moments_within_atomic_spheres_μB": {"O": 0.18}}, "ground_state": {"method": "r²SCAN", "program": "dft", "energy_above_hull_meV_per_atom": 81, "band_gap_eV": 0.0, "magnetic_order": "ferromagnetic"}, "notes_on_the_results": {"notes": ["It is a half-metal in HSE06: the majority spin has a gap of 5.48 eV, with the Fermi level about 0.6 eV above the gap's lower edge.", "In r²SCAN it is a half-metal too.", "The remaining notes are on the crystal's structure and ground state.", "The crystal's carriers and moments are those of holes in its anions' p bands. A functional without exact exchange spreads such holes too far, and so can a hybrid on the same symmetric structure. A real crystal would probably trap them, on single anions or in bonds between two, and not be a magnetic metal."]}, "run_times": {"this_property": ["HSE06 single point with band energies (10 atoms, 5×5×5 k-mesh, bands at 5 k-points, spin-polarised): 39 s on 16 vCPUs (AMD EPYC).", "PBEsol+U single point (10 atoms, 16 k-points, spin-polarised): 6 s on 4 vCPUs (AMD EPYC).", "HSE06 single point (10 atoms, 5×5×5 k-mesh, spin-polarised): 20 s on 16 vCPUs (AMD EPYC).", "Together these used 16 vCPU-minutes."]}}